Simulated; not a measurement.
{"formula": "FeNbF6", "space_group": "P-1", "property": "Bader charges", "method": {"name": "r²SCAN+U (U = 2.5 eV on Fe), with Bader's analysis of the density", "program": "our DFT code", "known_error": "In our tests on over 100 crystals, our DFT code's and VASP's mean charges of an element differed by 0.01 e in the median, and by about 0.3 e at most, in perchlorates, where our DFT code's match a calculation with all the electrons."}, "notes": ["A Bader charge is not an oxidation state: in a salt it's usually smaller, and in an alloy it also counts how the atoms share the space.", "Our own script averages the atoms' charges, and gives any maximum of the density on a bond between two like atoms of a non-metal or metalloid to those atoms.", "The remaining notes are on the crystal's structure and ground state.", "A non-collinear magnetic order, of which none was calculated, may be lower.", "r²SCAN+U can choose the wrong magnetic order, or give one to a crystal that really has none.", "With a U, an order of the d orbitals can distort a crystal far more than it really does."], "caution": "The crystal's structure or ground state is in some doubt; see the notes after the results.", "structure": {"cell": {"a": 5.168, "b": 5.205, "c": 5.568, "alpha": 63.75, "beta": 65, "gamma": 62}, "sites": [["Fe", "1a", 0, 0, 0], ["Nb", "1h", 0.5, 0.5, 0.5], ["F", "2i", 0.1435, 0.3745, 0.7379], ["F", "2i", 0.2533, 0.8702, 0.2515], ["F", "2i", 0.3665, 0.7384, 0.7497]], "relaxed_in": "r²SCAN+U (U = 2.5 eV on Fe)", "starting_structure": "a calculated one from the Materials Project"}, "values": {"mean_charges_e": {"Fe": 1.65, "Nb": 2.75, "F": -0.73}, "mean_basin_volumes_Å3": {"Fe": 9.6, "Nb": 10.4, "F": 15.5}}, "ground_state": {"method": "r²SCAN+U", "program": "our DFT code", "energy_above_hull_meV_per_atom": 2, "magnetic_order": "ferrimagnetic"}, "notes_on_the_results": {"notes": ["The remaining notes are on the crystal's structure and ground state.", "The crystal's relaxation began in space group R-3 with 8 atoms in the primitive cell, and didn't keep that symmetry.", "The crystal has moments on Nb, which has no U, and in our tests on such compounds the gap in r²SCAN+U was typically a third of HSE06's."]}, "run_times": {"this_property": ["Our DFT code, r²SCAN+U single point with Bader charges (8 atoms, 392 k-points, spin-polarised): 27 s on 16 vCPUs (AMD EPYC)."]}}